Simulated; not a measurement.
{"formula": "LaCuS2", "space_group": "P2_1/c", "property": "point defect", "of": {"defect": "Ce on La's site"}, "method": {"name": "r²SCAN supercell at one k-point, searched from several starting structures in PBEsol, corrected for its size, and set against HSE06's band edges", "program": "VASP 6.6.1, with our DFT code for the band edges and the permittivity, and pydefect 0.10.1 for the correction", "known_error": "Levels of a 4f shell weren't checked against measurement, but in r²SCAN Eu's lay 1.1 and 2.9 eV nearer the valence band, in two crystals, than an empirical model of spectra puts them; formation energies were 0.5 eV off for Schottky and Frenkel pairs, nearly all in halides, and a like calculation of neutral oxygen vacancies was 0.8 eV off."}, "notes": ["Charges from +1 to −1 were calculated, in a supercell of 48 atoms whose images lie 9.9 Å apart. There, at one mean-value k-point, away from Γ, VASP relaxed nine defect structures with PBEsol, and then, with r²SCAN, the best at each charge that the defect held. A relaxation stops, often at its first step in the second functional, once it is predicted to gain under 4 meV more in the first or 8 meV in the second, and that gain is counted. One that runs out of steps may have up to 50 meV left. The size correction (after Kumagai and Oba) uses a static permittivity of 16.2 to 20.0 by axis.", "Only the nearest neighbours are listed, so longer bonds may be left out.", "The remaining notes are on the crystal's structure and ground state.", "A real form can lie above another if it is made at high pressure or temperature. DFT can also misrank two forms, as r²SCAN puts rutile above anatase, and hcp Co above bcc.", "r²SCAN puts Cu's and Ag's filled d levels too high, so such a compound's gap is typically 0.6 to 1.1 eV too narrow, and can close."], "caution": "Some of these results are doubtful; see the notes after them.", "structure": {"cell": {"a": 6.618, "b": 7.311, "c": 6.929, "beta": 98.05}, "sites": [["La", "4e", 0.1898, 0.0534, 0.301], ["Cu", "4e", 0.4258, 0.6608, 0.4496], ["S", "4e", 0.092, 0.7261, 0.4984], ["S", "4e", 0.4156, 0.1173, 0.725]], "relaxed_in": "r²SCAN", "starting_structure": "a measured one from the Crystallography Open Database"}, "values": {"stable_charges": null, "transition_levels": null, "formation_energy_with_fermi_level_at_valence_band_top_eV": null, "formation_energy_with_fermi_level_in_mid_gap_eV": null}, "ground_state": {"method": "r²SCAN", "program": "our DFT code", "energy_above_hull_meV_per_atom": 12, "magnetic_order": "none"}, "notes_on_the_results": {"notes": ["The band edges are HSE06's, by our DFT code, 2.2 eV apart. Aligned by the mean electrostatic potential, HSE06's valence-band top lies 0.55 eV below r²SCAN's, and its conduction-band bottom 0.10 eV above r²SCAN's, whose gap is 1.55 eV with the supercell's settings. Unless it is said below, a deep level stays put while those edges move, so its depth changes by that edge's shift.", "The defect's levels aren't settled, since at a charge of 0 and −1 a run didn't finish or didn't settle.", "The study goes on without counting those runs of the defect, so none of the numbers below is settled. As the Fermi level rises through the gap, the defect's charge goes from +1 to 0. (+1/0) lies 0.58 eV above the valence-band top and 1.62 eV below the conduction-band bottom. A missing state could only deepen the donor level.", "At a charge of +1, it has 7 S at 2.78 to 3.11 Å and 3 Cu at 3.32 to 3.44 Å, where La had 7 S at 2.87 to 3.14 Å and 3 Cu at 3.36 to 3.45 Å. At a charge of 0, with one unpaired electron and 96% of the atoms' spin on one Ce, it has 7 S at 2.85 to 3.16 Å and 3 Cu at 3.33 to 3.44 Å, where La had 7 S at 2.87 to 3.14 Å and 3 Cu at 3.36 to 3.45 Å.", "Formation energy, not settled: 0.06 eV with the Fermi level in mid-gap (−0.51 eV at the valence-band top and 0.06 eV at the conduction-band bottom), under the conditions of growth that favour the defect most, with chemical potentials, counted from the elements at 0 K, of −4.64 eV for Ce and −4.84 eV for La, in equilibrium with solid CeCuS₂ from Alexandria. Where the energy is below zero, the defect would form until it had moved the Fermi level.", "At a charge of +1 the defect can capture an electron from the conduction-band bottom, which frees 1.62 eV. Its luminescence isn't settled, since its levels aren't, so these numbers are only for information. The atoms then move, by 1.3 amu^½ Å in mass-weighted distance, and give 0.24 eV to phonons, so the emission peaks at 1.38 eV. Of that relaxation, 0.11 eV is the correction for the cell's size, mostly for the ions' polarisation beyond it. The motion and its forces are only those within the cell. By the forces that set off that motion, the phonons' mean energy is 35 meV, and so the Huang–Rhys factor is 6.8. That makes the band 0.21 eV wide at half its height in the cold, and 0.28 eV at 300 K. The two states' parabolas cross 2.0 eV up, which is the classical barrier to capture without light. Any error in HSE06's gap passes into these energies.", "At a charge of 0 and −1 at least one starting structure didn't settle, or rearranged the whole cell, and is left out. Where Ce has a partly filled d or f shell, its levels are less sure, since r²SCAN misplaces such a shell. Spin–orbit coupling is left out, though it is strong in the f shell of Ce. Much of the conduction-band bottom lies on La, whose 4f levels r²SCAN misplaces, so the defect's levels are less sure than usual.", "The remaining notes are on the crystal's structure and ground state.", "The crystal lies 12 meV per atom above another structure of this formula, one from our own calculations in space group Pnma."]}, "run_times": {"this_property": ["Our DFT code, r²SCAN single point (16 atoms, 36 k-points): 17 s on 4 vCPUs (AMD EPYC).", "Our DFT code, HSE06 single point (16 atoms, 36 k-points): 2.6 min on 16 vCPUs (AMD EPYC).", "Our DFT code, r²SCAN single point with band energies (16 atoms, 60 k-points, bands at 4 k-points): 18 s on 4 vCPUs (AMD EPYC).", "Our DFT code, r²SCAN DFPT Γ-point phonons, permittivity and Born charges with their ground state (16 atoms, 48 k-points, 5×5×5 k-mesh for the density and further k-points of its own for the field's response): 2.1 min on 16 vCPUs (AMD EPYC).", "pydefect, finite-size charge corrections, 8 runs: 2 s each on 4 vCPUs, summing to 16 s.", "Its runs, timed or not, include those on the perfect crystal, and any on an element, but not those behind its hull of competing phases."]}}